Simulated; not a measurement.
{"formula": "NaAgZn2Cl6", "space_group": "C2/c", "property": "refractive index and optical absorption", "method": {"name": "r²SCAN+rVV10 by independent particles, moved to HSE06's gap, without excitons, local fields, phonons or spin–orbit coupling", "program": "dft", "known_error": "In our tests on 54 crystals with direct gaps over 1.2 eV, it missed the refractive index measured below the gap by 3% on average, while Abbe numbers were about a quarter too high, and absorption near the edge was often only half the measured."}, "notes": ["The onsets rest on HSE06's gap, which is too narrow in such halides, and leave out excitons, which lower a real edge and so take back part of that error. In our tests on five, that gap lay from 1.5 eV under the measured edge of absorption to 0.3 above it.", "The remaining notes are on the crystal's structure and ground state.", "r²SCAN+rVV10 puts Cu's and Ag's filled d levels too high, so such a compound's gap is typically 1 to 2 eV too narrow, and can close."], "values": {"refractive_index_at_long_wavelengths": 1.75, "electronic_permittivity": 3.08, "refractive_index_at_589_nm": 1.78, "refractive_index_at_589_nm_by_polarisation": {"at 16° from c": 1.77, "along b": 1.78, "at 27° from a": 1.79}, "birefringence_at_long_wavelengths": 0.018, "birefringence_at_589_nm": 0.021, "abbe_number": 40, "onset_of_direct_absorption_at_1_per_μm_eV": 4.88, "onset_above_band_gap_eV": 0.73, "onset_of_direct_absorption_at_10_per_μm_eV": 5.77, "direct_absorption_at_589_nm_per_μm": 0, "efficiency_of_an_ideal_solar_cell_0.5_μm_thick_by_direct_absorption_percent": 0.0}, "structure": {"cell": {"a": 12.634, "b": 11.532, "c": 6.614, "beta": 101.06}, "sites": [["Na", "4e", 0, 0.2293, 0.25], ["Ag", "4e", 0, 0.5989, 0.25], ["Zn", "8f", 0.2, 0.0891, 0.789], ["Cl", "8f", 0.1194, 0.4155, 0.1382], ["Cl", "8f", 0.1326, 0.2483, 0.624], ["Cl", "8f", 0.1341, 0.0708, 0.0917]], "relaxed_in": "r²SCAN+rVV10", "starting_structure": "a calculated one from the Alexandria database"}, "ground_state": {"method": "r²SCAN+rVV10", "program": "dft", "energy_above_hull_meV_per_atom": 12, "magnetic_order": "none"}, "notes_on_the_results": {"notes": ["Every transition is moved up by 1.08 eV, which makes the least direct gap 4.26 eV, as in HSE06. The band gap in HSE06 is 4.16 eV, and without phonons nothing is absorbed between the two.", "The transition across r²SCAN+rVV10's least direct gap, at Γ, is forbidden or nearly so: its Kane energy 2|p|²/m is under 0.01 eV. The first transition at that point whose mean Kane energy is 1 eV or more lies 1.37 eV higher.", "Direct absorption that is under 1 per μm, but can still matter in a thick piece, begins at the least direct gap of 4.26 eV.", "Some polarisation reaches 1 per μm at 4.81 eV, and at 4.96 eV all of them do, a spread of 0.15 eV. The first polarisation lies nearly perpendicular to the bc plane and the last along c, 87° apart."]}, "run_times": {"this_property": ["HSE06 single point with band energies (20 atoms, 12 k-points, bands at 4 k-points): 33 s on 16 vCPUs (Intel Xeon).", "r²SCAN+rVV10 single point with independent-particle optics (20 atoms, 40 k-points, 20-point k-mesh for the optics, 182 bands, k·p interpolation between the k-points): 34 s on 16 vCPUs (Intel Xeon).", "r²SCAN+rVV10 single point with independent-particle optics (20 atoms, 40 k-points, 1 k-point for the optics, 39 empty bands): 23 s on 16 vCPUs (Intel Xeon).", "Together these used 24 vCPU-minutes."]}}